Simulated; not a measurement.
{"formula": "C5H7AgO2", "space_group": "P2_1/c", "property": "electric field gradients and quadrupole couplings", "method": {"name": "r²SCAN+rVV10", "program": "dft", "known_error": "In our tests on 74 crystals, 83 quadrupole couplings of various elements lay typically 10% from the measured ones, and within 25% four times in five, though small ones can be far off."}, "notes": ["The gradients are for atoms at rest. Vzz is the tensor's principal value of largest size. A coupling is the size of eQVzz/h, for the isotope's tabulated quadrupole moment Q (Stone, IAEA, INDC(NDS)-0833, 2021). A site's number counts its element's sites in the structure's order.", "Our tests had no ²H. Where water or a CH₃, NH₃ or NH₄ group turns, a measured coupling is an average, and can be far smaller.", "The remaining notes are on the crystal's structure and ground state.", "r²SCAN+rVV10 puts Cu's and Ag's filled d levels too high, so such a compound's gap is typically 0.6 to 1.1 eV too narrow, and can close."], "caution": "Some of these results are doubtful; see the notes after them.", "structure": {"cell": {"a": 10.051, "b": 8.807, "c": 5.892, "beta": 91.57}, "sites": [["Ag", "4e", 0.0691, 0.1231, 0.4109], ["H", "4e", 0.1577, 0.659, 0.7484], ["H", "4e", 0.2819, 0.6414, 0.1062], ["H", "4e", 0.3265, 0.2475, 0.0626], ["H", "4e", 0.388, 0.4968, 1.0056], ["H", "4e", 0.4076, 0.6874, 0.9179], ["H", "4e", 0.417, 0.1121, 0.911], ["H", "4e", 0.4362, 0.1218, 0.2099], ["C", "4e", 0.1539, 0.0141, 0.894], ["C", "4e", 0.2394, 0.5784, 0.7621], ["C", "4e", 0.253, 0.0201, 0.0886], ["C", "4e", 0.3341, 0.6001, 0.9589], ["C", "4e", 0.3645, 0.1313, 0.0685], ["O", "4e", 0.0867, 0.6049, 0.3638], ["O", "4e", 0.149, 0.1307, 0.7656]], "relaxed_in": "r²SCAN+rVV10", "starting_structure": "a measured one from the Crystallography Open Database"}, "values": {"sites": {"Ag": {"Vzz_1e21_V_per_m2": -11.3, "asymmetry": 0.34}, "H1": {"Vzz_1e21_V_per_m2": 2.73, "asymmetry": 0.03, "isotope": "2H", "quadrupole_coupling_size_MHz": 0.189, "highest_NQR_line_MHz": 0.143}, "H2": {"Vzz_1e21_V_per_m2": 2.8, "asymmetry": 0.02, "isotope": "2H", "quadrupole_coupling_size_MHz": 0.193, "highest_NQR_line_MHz": 0.146}, "H3": {"Vzz_1e21_V_per_m2": 2.78, "asymmetry": 0.04, "isotope": "2H", "quadrupole_coupling_size_MHz": 0.192, "highest_NQR_line_MHz": 0.146}, "H4": {"Vzz_1e21_V_per_m2": 2.84, "asymmetry": 0.03, "isotope": "2H", "quadrupole_coupling_size_MHz": 0.196, "highest_NQR_line_MHz": 0.149}, "H5": {"Vzz_1e21_V_per_m2": 2.75, "asymmetry": 0.03, "isotope": "2H", "quadrupole_coupling_size_MHz": 0.19, "highest_NQR_line_MHz": 0.144}, "H6": {"Vzz_1e21_V_per_m2": 2.8, "asymmetry": 0.03, "isotope": "2H", "quadrupole_coupling_size_MHz": 0.194, "highest_NQR_line_MHz": 0.147}, "H7": {"Vzz_1e21_V_per_m2": 2.84, "asymmetry": 0.04, "isotope": "2H", "quadrupole_coupling_size_MHz": 0.196, "highest_NQR_line_MHz": 0.149}, "C1": {"Vzz_1e21_V_per_m2": 3.55, "asymmetry": 0.45}, "C2": {"Vzz_1e21_V_per_m2": 3.78, "asymmetry": 0.34}, "C3": {"Vzz_1e21_V_per_m2": 2.28, "asymmetry": 0.76}, "C4": {"Vzz_1e21_V_per_m2": -0.66, "asymmetry": 0.9}, "C5": {"Vzz_1e21_V_per_m2": 0.7, "asymmetry": 0.48}, "O1": {"Vzz_1e21_V_per_m2": -11.0, "asymmetry": 0.83, "Vzz_axis": "at 82° to its shortest bond (to C)", "isotope": "17O", "quadrupole_coupling_size_MHz": 6.81, "highest_NQR_line_MHz": 1.85}, "O2": {"Vzz_1e21_V_per_m2": -11.9, "asymmetry": 0.76, "Vzz_axis": "at 84° to its shortest bond (to C)", "isotope": "17O", "quadrupole_coupling_size_MHz": 7.35, "highest_NQR_line_MHz": 2.02}}}, "ground_state": {"method": "r²SCAN+rVV10", "program": "dft", "energy_above_hull_meV_per_atom": 188, "magnetic_order": "none"}, "notes_on_the_results": {"notes": ["By Löwdin's projections, O1's p orbital along the axis of Vzz holds 1.80 electrons, and the two across it 1.53 each on average; O2's p orbital along the axis of Vzz holds 1.82 electrons, and the two across it 1.53 each on average. These counts move charge from anions to cations, so they compare only between sites with like neighbours, and to about 0.03 electron. In our tests such counts followed large changes of a gradient, but not always those of about 10%.", "Where the asymmetry is near 1, Vzz's sign and axis say little.", "The remaining notes are on the crystal's structure and ground state.", "Its volume ends 5% smaller than in the measured structure from which it began. The calculation leaves out thermal and zero-point expansion."]}, "run_times": {"this_property": ["r²SCAN+rVV10 single point with electric field gradients (60 atoms, 90 k-points): 25 s on 16 vCPUs (AMD EPYC).", "r²SCAN+rVV10 single point (60 atoms, 90 k-points): 36 s on 16 vCPUs (AMD EPYC).", "Together these used 16 vCPU-minutes."]}}